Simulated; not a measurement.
{"material": "amorphous SiO₂/largely crystalline HfO₂ with an oxide layer of 75% U and 25% Al", "family": "dipole layers between amorphous silica and largely crystalline hafnia", "design": {"dopant": "U", "codopant": "Al", "share": 25}, "added_cations_1e14_per_cm2": {"Al": 1.81, "U": 5.44}, "method": "Learned potentials made this structure. NEP89 quenched the two films, and PET-MAD relaxed them, and then, with every mass set to 25 u, melted the middle of the stack at 5000 K, held it at 3200 K for 4.5 ps, cooled it to 1400 K in 9 ps and then to 100 K, and relaxed it. r²SCAN at 500 eV (PAW, Γ point, dipole correction) then relaxed it for up to 12 steps, towards 0.12 eV/Å. Atoms tagged 0 stayed where the potentials put them, and those tagged 2 moved as one body. The undoped stacks' and crystalline oxides' values were calculated beforehand in the DFT code, with the same PAW files. A threshold shift is the vacuum step of a blank, which is the same stack with a layer of HfO₂, less this stack's.", "check_against_measurements": "This method missed its check: for six elements, differences between mean shifts were 0.32 V off, where 0.25 was allowed and predicting no change gives 0.44. That supports a large change's direction, and not its size. The other quantities are unchecked. Measured with Al alone, in other stacks: +40 mV for each 10¹⁴/cm² (Suarez-Segovia et al., IEEE Electron Device Letters), and +0.12 V for 0.56 nm of its oxide (Zheng et al., IEEE Transactions on Electron Devices, 2022). No measured shift was compared for U.", "limits": "There is no silicon channel, gate metal or fixed charge, and the layer was put at the interface by hand. The potentials have no explicit long-range electrostatics. PET-MAD's energies favour large dipoles more than r²SCAN's do, so it probably exaggerates differences between layers. The slab's free faces can set its gap. The melt's height is fixed by an assumed volume for each oxide, which the added thickness mostly repeats.", "note": "This is one small glass. Its step scatters from glass to glass by 0.6 to 1.2 V, depending on the layer, so only the mean of many is a prediction. A state's shares are as the DFT code divides it among the atoms, and another division would give other shares.", "zero_of_the_shifts": "The blank only adds HfO₂ to HfO₂, which should shift nothing, yet its vacuum step lies 0.26 ± 0.05 V from that of the stack with no layer, for an unknown cause. So the zero of these shifts is unsure by about that much, and those from the blank were mostly more negative than the measured ones. This layer's mean shift is negative from the blank and positive from the stack with no layer, so the calculation doesn't show which way it moves a threshold.", "threshold_shift_of_all_cells_V": {"mean": -0.113, "standard_error": 0.063, "cells": 118, "mean_from_the_stack_with_no_layer": 0.161}, "r2SCAN": {"vacuum_step_hafnia_less_silica_eV": -1.148, "slab_gap_eV": 1.295, "highest_filled_state_shares": {"O": 0.95, "Si": 0.0, "Hf": 0.05, "U": 0.0, "Al": 0.0}, "lowest_empty_state_shares": {"O": 0.13, "Si": 0.0, "Hf": 0.01, "U": 0.86, "Al": 0.0}, "threshold_shift_V": 0.149, "largest_force_left_eV_per_angstrom": 0.141, "dopants": {"Al": {"effective_coordination_number": 3.89, "oxygen_bond_angstrom": 1.771, "share_of_its_oxygens_on_Si": 0.62, "share_of_its_oxygens_on_Hf": 0.25}, "U": {"effective_coordination_number": 4.07, "oxygen_bond_angstrom": 1.982, "share_of_its_oxygens_on_Si": 0.07, "share_of_its_oxygens_on_Hf": 0.7}}, "Si_O_Si_bridges": 43, "oxygens_on_one_Si": 10, "O_O_bonds": 0}, "structure_from_the_learned_potentials": {"cell_angstrom": [10.5, 10.5, 30.0], "elements": "O O Si Si Si Si O Si O O O Si O O O O O O O O Si Si Si Si O O O O O O O Si O O O O O O Si O Si O O O Si Si Si Si O O Si Si Si O O O Si O O O O O O Si Si Si O O O O O O Hf O O O Hf O Hf O O Hf Hf O Hf O O O O Hf O Hf Hf O O O O O O O O O O O O O O O O Hf O O Hf Hf O Hf O O O O Hf Hf Hf O Hf Hf Hf Hf O O O O O O Hf O O O O Hf Hf O O Hf U Al U O U O O O O Al U O O O O O O O O U O O O O O O U O O", "tags": "01000011111001110101001001000010001001101101101111101111101100010011000011211122222122212221112211222121211111121222211212121221121122211211212111111111111111111111111111111", "positions_angstrom": [[1.488, 1.186, 6.933], [3.282, 1.513, 9.554], [5.208, 3.607, 6.277], [2.001, 6.512, 8.498], [0.108, 1.765, 7.628], [2.524, 10.424, 6.707], [1.757, 2.82, 11.279], [8.92, 1.762, 12.401], [9.042, 2.627, 20.457], [10.366, 7.007, 16.714], [8.47, 2.35, 10.946], [10.142, 4.735, 7.927], [2.964, 9.984, 8.226], [8.124, 7.271, 10.344], [4.624, 10.089, 10.493], [4.867, 2.013, 14.063], [0.076, 7.246, 5.134], [9.515, 7.036, 12.604], [6.92, 10.474, 6.146], [7.117, 9.525, 10.822], [5.449, 0.636, 6.48], [6.545, 5.991, 6.419], [3.925, 6.649, 10.778], [3.738, 6.014, 6.142], [5.057, 3.62, 7.894], [6.68, 3.848, 9.875], [7.717, 6.801, 5.663], [5.443, 2.107, 5.8], [2.614, 6.814, 5.309], [1.752, 9.341, 5.775], [2.597, 7.11, 9.881], [5.653, 4.68, 8.957], [9.348, 0.839, 7.118], [1.266, 7.563, 7.502], [9.783, 9.266, 10.214], [9.539, 5.99, 7.107], [3.376, 6.123, 7.727], [4.169, 1.27, 16.479], [1.257, 2.785, 12.824], [9.103, 8.836, 6.248], [5.639, 9.284, 11.462], [0.512, 1.822, 9.187], [10.342, 3.314, 7.147], [4.292, 3.841, 16.916], [8.218, 3.834, 10.339], [9.23, 7.217, 6.063], [1.799, 1.61, 10.186], [8.242, 6.461, 11.796], [4.665, 5.443, 9.974], [9.126, 4.286, 9.092], [0.139, 9.894, 11.451], [4.172, 0.146, 9.105], [9.374, 8.201, 16.149], [10.152, 2.704, 12.868], [2.1, 1.702, 13.679], [3.209, 5.866, 18.911], [0.175, 7.755, 13.457], [7.96, 9.428, 8.343], [1.412, 0.231, 10.943], [9.54, 0.278, 12.256], [6.523, 4.466, 5.851], [3.907, 4.44, 5.714], [3.986, 0.092, 5.96], [8.241, 8.859, 9.877], [1.427, 7.761, 5.885], [8.323, 10.082, 6.916], [8.53, 4.904, 11.494], [3.305, 6.108, 12.12], [5.176, 6.732, 5.952], [1.083, 5.178, 8.538], [6.45, 5.825, 8.069], [5.37, 0.556, 8.099], [7.411, 1.266, 20.67], [9.331, 4.121, 17.023], [7.468, 4.132, 23.044], [1.658, 0.276, 16.516], [2.41, 9.628, 19.288], [6.858, 4.131, 14.911], [7.469, 7.913, 24.423], [0.473, 6.667, 22.842], [3.968, 4.138, 23.054], [5.719, 5.249, 23.327], [3.967, 7.916, 24.429], [9.297, 0.163, 21.105], [5.719, 0.005, 23.336], [0.468, 4.137, 23.053], [9.218, 1.367, 24.816], [2.679, 8.432, 17.735], [2.217, 1.372, 24.823], [3.968, 2.668, 24.447], [5.719, 1.369, 24.813], [1.476, 6.963, 18.08], [9.395, 4.113, 19.104], [2.221, 0.296, 21.098], [2.219, 9.064, 24.86], [2.218, 3.817, 24.866], [7.425, 0.043, 19.061], [3.831, 3.278, 19.363], [9.215, 3.813, 24.865], [0.471, 9.391, 23.043], [3.961, 1.419, 22.86], [7.867, 7.615, 15.965], [2.217, 6.622, 24.807], [2.131, 2.747, 21.096], [7.467, 1.415, 22.858], [1.609, 4.173, 13.634], [5.652, 0.392, 21.299], [5.784, 7.302, 19.508], [1.64, 2.934, 16.136], [7.932, 2.475, 15.775], [8.227, 7.626, 18.652], [3.956, 6.667, 22.843], [2.084, 4.227, 19.715], [0.47, 7.914, 24.428], [5.72, 9.06, 24.855], [2.218, 0.01, 23.341], [7.468, 9.387, 23.037], [0.586, 8.265, 19.347], [5.994, 2.519, 19.958], [3.967, 9.392, 23.044], [9.313, 9.292, 19.39], [0.468, 2.668, 24.448], [6.544, 7.672, 17.543], [9.22, 6.617, 24.795], [0.462, 1.576, 20.71], [9.218, 5.248, 23.327], [2.218, 5.254, 23.332], [3.984, 6.639, 20.679], [7.38, 4.863, 19.045], [5.722, 3.814, 24.866], [7.676, 1.759, 13.468], [2.422, 5.431, 21.256], [5.717, 6.62, 24.794], [0.47, 1.419, 22.861], [7.468, 2.666, 24.444], [6.771, 0.818, 15.665], [9.016, 5.352, 21.003], [9.217, 9.058, 24.853], [5.717, 5.488, 21.205], [5.701, 0.619, 17.639], [9.22, 0.004, 23.336], [9.726, 1.785, 15.278], [7.467, 6.661, 22.84], [4.038, 1.641, 20.708], [5.513, 4.165, 18.322], [2.655, 5.608, 13.569], [3.352, 2.568, 15.19], [4.005, 4.866, 14.455], [7.524, 6.617, 20.561], [5.87, 5.882, 16.958], [9.496, 9.479, 17.165], [5.024, 7.788, 11.204], [1.268, 6.683, 14.062], [6.202, 0.795, 13.934], [0.139, 1.105, 16.985], [3.239, 8.377, 20.506], [10.011, 8.574, 14.698], [8.63, 8.168, 20.976], [1.799, 5.416, 16.567], [0.828, 8.81, 12.436], [6.966, 6.455, 12.801], [0.494, 0.259, 19.091], [5.19, 7.404, 14.694], [0.26, 4.97, 15.621], [5.722, 9.957, 12.924], [4.033, 0.453, 19.048], [5.582, 9.276, 17.168], [0.458, 5.387, 19.092], [9.364, 4.917, 14.52], [8.98, 1.722, 17.618], [6.019, 5.834, 14.641], [6.599, 2.657, 17.411], [0.627, 2.858, 19.014]]}, "structure_after_r2SCAN": {"cell_angstrom": [10.5, 10.5, 30.0], "elements": "O O Si Si Si Si O Si O O O Si O O O O O O O O Si Si Si Si O O O O O O O Si O O O O O O Si O Si O O O Si Si Si Si O O Si Si Si O O O Si O O O O O O Si Si Si O O O O O O Hf O O O Hf O Hf O O Hf Hf O Hf O O O O Hf O Hf Hf O O O O O O O O O O O O O O O O Hf O O Hf Hf O Hf O O O O Hf Hf Hf O Hf Hf Hf Hf O O O O O O Hf O O O O Hf Hf O O Hf U Al U O U O O O O Al U O O O O O O O O U O O O O O O U O O", "tags": "01000011111001110101001001000010001001101101101111101111101100010011000011211122222122212221112211222121211111121222211212121221121122211211212111111111111111111111111111111", "positions_angstrom": [[1.488, 1.186, 6.933], [3.279, 1.504, 9.56], [5.208, 3.607, 6.277], [2.001, 6.512, 8.498], [0.108, 1.765, 7.628], [2.524, 10.424, 6.707], [1.728, 2.844, 11.203], [8.897, 1.733, 12.36], [8.82, 2.381, 20.273], [10.171, 6.774, 16.558], [8.479, 2.321, 10.907], [10.142, 4.735, 7.927], [2.964, 9.984, 8.226], [8.122, 7.242, 10.27], [4.636, 10.082, 10.482], [4.828, 2.024, 13.973], [0.076, 7.246, 5.134], [9.67, 6.883, 12.375], [6.92, 10.474, 6.146], [7.131, 9.49, 10.824], [5.449, 0.636, 6.48], [6.545, 5.991, 6.419], [3.932, 6.628, 10.782], [3.738, 6.014, 6.142], [5.057, 3.62, 7.894], [6.668, 3.786, 9.824], [7.717, 6.801, 5.663], [5.443, 2.107, 5.8], [2.614, 6.814, 5.309], [1.752, 9.341, 5.775], [2.59, 7.072, 9.907], [5.653, 4.68, 8.957], [9.348, 0.839, 7.118], [1.266, 7.563, 7.502], [9.789, 9.236, 10.221], [9.539, 5.99, 7.107], [3.376, 6.123, 7.727], [4.045, 1.158, 16.279], [1.244, 2.745, 12.734], [9.103, 8.836, 6.248], [5.644, 9.26, 11.44], [0.491, 1.796, 9.186], [10.342, 3.314, 7.147], [3.819, 3.636, 17.121], [8.192, 3.806, 10.311], [9.23, 7.217, 6.063], [1.787, 1.592, 10.159], [8.255, 6.457, 11.725], [4.671, 5.418, 9.992], [9.145, 4.304, 9.12], [0.121, 9.883, 11.46], [4.172, 0.146, 9.105], [9.156, 7.983, 16.028], [10.146, 2.646, 12.855], [2.1, 1.64, 13.547], [3.029, 5.638, 18.788], [0.147, 7.668, 13.377], [7.96, 9.428, 8.343], [1.385, 0.243, 10.964], [9.488, 0.24, 12.252], [6.523, 4.466, 5.851], [3.907, 4.44, 5.714], [3.986, 0.092, 5.96], [8.247, 8.841, 9.856], [1.427, 7.761, 5.885], [8.323, 10.082, 6.916], [8.356, 4.865, 11.501], [3.402, 6.077, 12.167], [5.176, 6.732, 5.952], [1.083, 5.178, 8.538], [6.45, 5.825, 8.069], [5.37, 0.556, 8.099], [7.22, 0.966, 20.45], [9.132, 3.962, 16.73], [7.2, 3.88, 22.883], [1.49, 0.062, 16.831], [2.146, 9.467, 18.914], [6.851, 4.252, 14.644], [7.2, 7.66, 24.262], [0.205, 6.414, 22.68], [3.7, 3.885, 22.892], [5.45, 4.996, 23.166], [3.698, 7.663, 24.267], [9.028, -0.089, 20.987], [5.45, -0.248, 23.174], [0.2, 3.884, 22.892], [8.95, 1.115, 24.654], [2.483, 8.149, 17.477], [1.949, 1.119, 24.662], [3.7, 2.415, 24.286], [5.45, 1.117, 24.652], [1.308, 6.714, 17.956], [9.192, 3.788, 18.833], [1.972, 0.058, 20.879], [1.95, 8.812, 24.698], [1.95, 3.564, 24.705], [7.332, -0.346, 18.947], [3.861, 3.183, 19.678], [8.946, 3.56, 24.704], [0.203, 9.138, 22.882], [3.692, 1.166, 22.699], [7.623, 7.425, 15.875], [1.948, 6.369, 24.645], [1.823, 2.518, 20.943], [7.198, 1.162, 22.697], [1.629, 4.113, 13.568], [5.403, 0.272, 21.104], [5.589, 7.188, 19.454], [1.486, 2.71, 15.963], [7.85, 2.532, 15.574], [8.012, 7.322, 18.531], [3.688, 6.414, 22.681], [1.929, 3.98, 19.577], [0.202, 7.662, 24.267], [5.452, 8.808, 24.694], [1.95, -0.242, 23.18], [7.2, 9.134, 22.876], [0.41, 8.033, 19.136], [5.981, 1.948, 19.131], [3.698, 9.139, 22.882], [9.096, 9.003, 19.274], [0.2, 2.415, 24.286], [6.282, 7.564, 17.496], [8.951, 6.365, 24.634], [0.184, 1.338, 20.588], [8.95, 4.995, 23.166], [1.95, 5.002, 23.171], [3.72, 6.482, 20.543], [7.186, 4.578, 18.865], [5.453, 3.561, 24.704], [7.634, 1.773, 13.419], [2.138, 5.233, 21.079], [5.448, 6.368, 24.632], [0.202, 1.167, 22.699], [7.2, 2.413, 24.282], [6.697, 0.786, 15.596], [8.78, 5.088, 20.854], [8.949, 8.805, 24.692], [5.477, 5.247, 20.999], [5.602, 0.596, 17.48], [8.951, -0.248, 23.175], [9.62, 1.558, 15.233], [7.198, 6.408, 22.678], [3.675, 1.307, 20.574], [5.296, 4.016, 18.22], [2.657, 5.58, 13.572], [3.279, 2.529, 15.083], [3.953, 4.791, 14.509], [7.314, 6.354, 20.432], [5.596, 5.785, 16.841], [9.286, 9.261, 17.034], [5.031, 7.771, 11.166], [1.244, 6.62, 14.018], [6.141, 0.78, 13.881], [-0.094, 0.972, 16.97], [3.002, 8.193, 20.168], [9.776, 8.344, 14.57], [8.478, 7.872, 20.869], [1.703, 5.242, 16.39], [0.808, 8.832, 12.486], [7.063, 6.658, 12.814], [0.144, 0.022, 18.994], [4.982, 7.376, 14.572], [0.176, 4.824, 15.443], [5.699, 9.928, 12.903], [3.716, 0.326, 18.808], [5.418, 9.216, 17.116], [0.254, 5.057, 18.864], [9.338, 4.758, 14.287], [8.66, 1.717, 17.532], [5.944, 5.889, 14.519], [6.276, 2.904, 16.852], [0.446, 2.558, 18.786]]}, "run_times": ["melt and quench of 2 cells with the learned potential PET-MAD, 64 runs (173 atoms): 2,999 to 6,741 s each on 4 vCPUs (AMD EPYC, Intel Xeon).", "r²SCAN relaxation, 126 runs (173 atoms): 633 to 6,068 s each on 16 vCPUs (AMD EPYC, Intel Xeon).", "HSE06 single point, 4 runs (173 atoms): 687 to 966 s each on 16 vCPUs (AMD EPYC, Intel Xeon)."]}